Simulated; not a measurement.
{"formula": "RbAg(NO3)2", "space_group": "P2_1/c", "property": "band gap", "method": {"name": "HSE06, without phonons or spin–orbit coupling, but for the values that name the coupling", "program": "dft", "known_error": "In our tests on crystals other than halides to which it gave 4 to 6 eV, HSE06 missed 14 measured band gaps by 0.4 eV on average, nearly always too narrow, and 28 edges of absorption by as much, either way."}, "notes": ["Coordinates of k are in the reciprocal axes of the conventional cell."], "values": {"band_gap_eV": 4.33, "gap_type": "direct", "valence_top_at": "zone-boundary point k = (0.5, 0, 0)", "conduction_bottom_at": "zone-boundary point k = (0.5, 0, 0)", "least_direct_gap_eV": 4.33, "band_gap_with_spin_orbit_eV": 4.28}, "structure": {"cell": {"a": 8.239, "b": 5.036, "c": 14.102, "beta": 95.58}, "sites": [["Rb", "4e", 0.2358, 0.0475, 0.4385], ["Ag", "4e", 0.3032, 0.5739, 0.2225], ["N", "4e", 0.0639, 0.1318, 0.1687], ["N", "4e", 0.4385, 0.0354, 0.1047], ["O", "4e", 0.0693, 0.519, 0.3516], ["O", "4e", 0.0889, 0.1439, 0.6317], ["O", "4e", 0.1733, 0.0305, 0.225], ["O", "4e", 0.3311, 0.5424, 0.5432], ["O", "4e", 0.4763, 0.225, 0.6124], ["O", "4e", 0.489, 0.132, 0.8382]], "relaxed_in": "r²SCAN", "starting_structure": "a measured one from the Crystallography Open Database"}, "ground_state": {"method": "r²SCAN", "program": "dft", "energy_above_hull_meV_per_atom": 0, "band_gap_eV": 2.91, "magnetic_order": "none"}, "notes_on_the_results": {"notes": ["The gap with spin–orbit coupling is HSE06's, less the 0.05 eV that the coupling takes from the gap in r²SCAN on this structure."]}, "run_times": {"this_property": ["HSE06 single point with band energies (40 atoms, 18 k-points, bands at 7 k-points): 37 s on 32 vCPUs (AMD EPYC).", "r²SCAN+SOC single point with band energies (40 atoms, 18 k-points, with a search for the band edges over many further k-points): 38 s on 16 vCPUs (AMD EPYC).", "Together these used 30 vCPU-minutes.", "Of these, the runs added for a study of the band edges with spin–orbit coupling (methods run: r²SCAN+SOC) used 10 vCPU-minutes.", "A calculation may also rest on runs that weren't added for it."]}}